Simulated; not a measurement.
{"what": "The passage of one In atom through graphene with a four-atom hole (one C and its three neighbours) whose 6 rim atoms each carry one H.", "series": ["Metals through graphene with a four-atom hole (one C and its three neighbours) whose 6 rim atoms each carry one H (the metal changes)", "In through openings in graphene (the opening changes)"], "method": "Plane-wave PAW DFT in our DFT code, with a smooth cutoff about 510 eV, Gaussian smearing of 0.05 eV, a dipole correction and a search for lower electronic states at each minimum and top. Structures, and every value that names no other method, are from r²SCAN+rVV10 on a shifted 2×2 k-mesh, at its own lattice constant. The values of HSE06+rVV10, rev-vdW-DF2, RPBE are single points at those structures, and not their own minima or saddles. HSE06's rVV10 has our DFT code's own fitted damping. RPBE has no dispersion. Each value under energies includes the change that r²SCAN+rVV10 gave on a shifted 4×4 k-mesh. The periodic cell is neutral, with one guest, and the sheet free-standing, with no substrate, metal film or field. Energies are static, with no zero-point or thermal terms, and with collinear spin and no spin–orbit coupling.", "search": "The learned potential PET-MAD-S 1.6 proposed the structures: it dropped the atom on up to ten spots of each face (or of one, where they're alike) and put it at 16 random places in the sheet, all within 3.0 Å of the defect's middle, and relaxed 6 ways through, of which 1 had its minima relaxed in DFT. The minima and tops given here were then relaxed in r²SCAN+rVV10, with every atom free and the cell fixed, the tops by a climbing elastic band. The atom was also dropped into the widest channel in r²SCAN+rVV10 itself. The path is the lowest over all those hops, which may be joined through copies by symmetry. Hops that looked far lower than the highest weren't climbed. No path was tried on which the atom stays behind in place of one of the sheet's, so a lower route may exist.", "lab_check": "The barriers are unchecked, as we found no measured one for a metal's passage through a known opening. Against related measurements, mostly on supported sheets or bulk crystals, r²SCAN+rVV10 missed two of our marks. Taking a top under the free atom's energy plus 0.3 eV as passable, it gave 4 of 5 reported outcomes (3 of them inferred with DFT's help), but not the only one that was blocked, Au at bilayer silica. For K on graphene it gave a binding 46% (0.46 eV) stronger, and a height just over 7% lower, than those on graphite, against marks of 25% and 7%. It met our marks on 6 bond lengths in graphene's holes (1.2% off on average; 4 are EXAFS fits of N-doped carbon powders) and on adatoms' sites and magnetism (5 of 6 right, but not Co's site).", "known_errors": "The search can miss a lower path or minimum. A second one, with other random starts and twice the effort, moved 5 of 58 random cases' barriers by over 0.1 eV: one down by 0.4 eV (53%), and four up by 8 to 14%. Another learned potential led DFT to a barrier over 0.1 eV lower in 2 of 27 (by 4 to 5%), and to such a deeper minimum in 1 of 28 (by 7% of its binding). Cells about twice as large moved 10 barriers by 0.05 eV on average (1.5% of their mean, but 45% of the smallest), and their binding energies by up to 7%, though the cases that depend most on the k-mesh weren't among them. In 4 cases VASP, on the same structures, differed by up to 0.02 eV in the barrier (at most 8%) and up to 0.13 eV in the binding energy (29% of that one).", "definitions": "A minimum counts if the guest has pulled none of the sheet's atoms from its place and lies within 3.8 Å of the defect's axis, or else only where no other was found. A landing is the lowest such one that an atom dropped from that side relaxed into, which can lie within the sheet, or at which the proposed paths stopped at over 0.5 Å from the middle on that side, if the way from there has the same top. A barrier is the path's top over that landing, so it leaves out the energy to get away again afterwards. The binding energy is the free atom's and the empty sheet's, less that of the deepest minimum that counts, which needn't lie on the path. A height is over the sheet's middle plane, as that lies about the atom. The solid metal is tetragonal In.", "empty_sheet": {"cell": "C68H6", "unstrained_lattice_constant_A": 2.455, "faces_are_alike": true, "widest_straight_channel_radius_to_the_nuclei_A": 1.66, "buckling_A": 1.85, "cell_moment_muB": {"r²SCAN+rVV10": 2.0, "HSE06+rVV10": 2.0, "rev-vdW-DF2": 2.0, "RPBE": 2.0}, "work_function_of_the_upper_face_eV": 4.23, "about": "This is the lowest form that was found from starts near the plain cut. One whose atoms have hopped to other sites could be lower.", "largest_move_as_the_opening_relaxed_A": 1.59}, "free_atom_moment_muB": {"r²SCAN+rVV10": 1.0, "HSE06+rVV10": 1.0, "rev-vdW-DF2": 1.0, "RPBE": 1.0}, "energies": {"barrier_from_above_eV": {"r²SCAN+rVV10": 2.38, "HSE06+rVV10": 2.48, "rev-vdW-DF2": 2.27, "RPBE": 2.25}, "binding_energy_eV": {"r²SCAN+rVV10": 1.67, "HSE06+rVV10": 1.73, "rev-vdW-DF2": 1.73, "RPBE": 1.1}, "top_over_the_free_atom_eV": {"r²SCAN+rVV10": 0.71, "HSE06+rVV10": 0.75, "rev-vdW-DF2": 0.54, "RPBE": 1.15}, "deepest_minimum_over_the_solid_metal_eV": {"r²SCAN+rVV10": 0.97}, "top_over_the_solid_metal_eV": {"r²SCAN+rVV10": 3.35}, "deepest_minimum_over_an_adatom_on_the_perfect_sheet_eV": {"r²SCAN+rVV10": -0.73, "HSE06+rVV10": -0.79, "rev-vdW-DF2": -0.79, "RPBE": -0.73}, "top_over_an_adatom_on_the_perfect_sheet_eV": {"r²SCAN+rVV10": 1.65, "HSE06+rVV10": 1.69, "rev-vdW-DF2": 1.48, "RPBE": 1.52}}, "agreement": {"barrier_from_above": "The 4 functionals span 0.23 eV (10% of r²SCAN+rVV10's value), and agree on the sign.", "binding_energy": "The 4 functionals span 0.63 eV (38% of r²SCAN+rVV10's value), and agree on the sign.", "top_over_the_free_atom": "The 4 functionals span 0.61 eV (86% of r²SCAN+rVV10's value), and agree on the sign."}, "rates": {"about": "log₁₀ of the passages a second of an atom at the upper landing, by Arrhenius's law with an assumed, and not calculated, attempt frequency of 10¹³ per second. It leaves out getting away on the far side, and the atom's leaving by easier ways.", "at_100_C": {"r²SCAN+rVV10": -19.1, "HSE06+rVV10": -20.5, "rev-vdW-DF2": -17.7, "RPBE": -17.4, "spread_in_decades": 3.1}, "at_400_C": {"r²SCAN+rVV10": -4.8, "HSE06+rVV10": -5.6, "rev-vdW-DF2": -4.0, "RPBE": -3.8, "spread_in_decades": 1.7}}, "landing_from_above": {"height_A": 2.03, "nearest_neighbours_A": {"C": [2.65, 2.65, 2.76, 2.77, 2.89]}, "guest_hirshfeld_moment_muB": 0.01, "guest_bader_charge_e": 0.62, "largest_move_of_a_sheet_atom_A": 1.66, "cell_moment_muB": {"r²SCAN+rVV10": 1.0, "HSE06+rVV10": 1.0, "rev-vdW-DF2": 0.99, "RPBE": 1.0}, "work_function_of_the_upper_face_eV": 4.1}, "top_of_the_path": {"height_A": -0.4, "nearest_neighbours_A": {"H": [2.36, 2.38], "C": [2.39, 2.58]}, "guest_hirshfeld_moment_muB": 0.02, "guest_bader_charge_e": 0.74, "largest_move_of_a_sheet_atom_A": 1.7, "cell_moment_muB": {"r²SCAN+rVV10": 1.0, "HSE06+rVV10": 1.0, "rev-vdW-DF2": 0.0, "RPBE": 0.8}, "work_function_of_the_upper_face_eV": 4.23, "energy_of_bending_the_sheet_alone_eV": 1.57}, "path": {"about": "From above to below, in r²SCAN+rVV10, without the finer mesh. Energies count from the landing from above, and the images' include the smearing's entropy.", "steps": [{"minimum_eV": 0.0, "height_A": 2.03, "nearest_neighbours_A": {"C": [2.65, 2.65, 2.76, 2.77, 2.89]}}, {"hop": "climbed", "top_eV": 2.38, "images_height_A": [2.03, 1.39, -0.4, -1.8, -2.13, -2.05, -2.24, -2.17, -2.03], "images_eV": [0.0, 0.73, 2.38, 1.63, 1.2, 1.18, 0.31, 0.08, 0.0], "images_cell_moment_muB": [1.0, 1.0, 1.0, 1.0, 1.0, 1.0, 1.0, 1.0, 1.0]}, {"minimum_eV": 0.0, "height_A": -2.03, "nearest_neighbours_A": {"C": [2.65, 2.65, 2.76, 2.77, 2.89]}}], "crosses_this_far_from_the_axis_A": 0.5}, "structures": {"about": "Cartesian positions in Å, from r²SCAN+rVV10, of the guest and of 24 of the sheet's atoms about its way.", "cell": [[14.728, 0.0, 0.0], [-7.364, 12.755, 0.0], [0.0, 0.0, 14.0]], "empty": ["C -1.37 2.21 0.92", "C -1.26 3.55 0.54", "C 1.23 -2.29 -0.92", "C 2.45 -2.87 -0.54", "C 2.52 0.05 -0.02", "C 3.68 -0.70 -0.20", "C 1.30 2.16 0.02", "C 2.51 1.45 0.00", "C 1.24 3.54 0.20", "C -3.67 -0.69 0.25", "C -3.65 -2.11 0.00", "C -2.43 -2.83 -0.25", "C -2.55 0.05 0.67", "C -3.72 2.15 0.33", "C -2.54 1.46 0.68", "C 0.00 -4.30 -0.33", "C -1.23 -2.23 -0.67", "C -0.01 -2.93 -0.68", "H -1.23 -1.19 -0.97", "H -1.65 -0.47 0.97", "H -0.54 1.70 1.38", "H 0.41 1.59 -0.18", "H 1.58 -0.44 0.17", "H 1.20 -1.31 -1.38"], "landing_from_above": ["In 1.83 -1.07 1.42", "C -1.30 2.17 0.68", "C -1.23 3.53 0.35", "C 1.17 -2.31 -0.82", "C 2.44 -2.88 -0.58", "C 2.58 0.14 -0.81", "C 3.71 -0.67 -0.57", "C 1.34 2.23 -0.51", "C 2.54 1.52 -0.48", "C 1.25 3.55 -0.06", "C -3.68 -0.70 0.35", "C -3.67 -2.12 0.15", "C -2.45 -2.86 -0.07", "C -2.53 0.04 0.67", "C -3.72 2.14 0.38", "C -2.50 1.44 0.61", "C -0.01 -4.31 -0.10", "C -1.26 -2.27 -0.52", "C -0.05 -2.96 -0.49", "H -1.27 -1.25 -0.88", "H -1.62 -0.47 0.94", "H -0.40 1.64 0.94", "H 0.45 1.73 -0.87", "H 1.78 -0.16 -1.45", "H 1.04 -1.46 -1.47"], "top_of_the_path": ["In -0.42 -0.26 -0.52", "C -1.32 2.21 0.90", "C -1.23 3.56 0.52", "C 1.19 -2.43 -1.20", "C 2.45 -2.90 -0.73", "C 2.63 0.20 -0.90", "C 3.71 -0.65 -0.61", "C 1.36 2.31 -0.49", "C 2.55 1.55 -0.50", "C 1.26 3.58 0.06", "C -3.67 -0.70 0.34", "C -3.65 -2.12 0.06", "C -2.47 -2.88 -0.25", "C -2.57 0.03 0.85", "C -3.70 2.15 0.47", "C -2.51 1.46 0.80", "C -0.01 -4.31 -0.22", "C -1.34 -2.41 -1.00", "C -0.05 -3.04 -0.86", "H -1.58 -1.85 -1.90", "H -1.81 -0.53 1.39", "H -0.40 1.71 1.22", "H 0.47 1.89 -0.92", "H 1.81 -0.17 -1.49", "H 1.17 -1.64 -1.92"]}, "run_times": ["relaxation with r²SCAN+rVV10 in our DFT code (2 atoms): 4 s on 8 vCPUs (AMD EPYC).", "starting structures, relaxed by the learned potential PET-MAD-S 1.6 (74 atoms): 132 s on 4 vCPUs (AMD EPYC).", "r²SCAN+rVV10 relaxations in our DFT code, with searches for lower electronic states, 18 runs (74 to 75 atoms): 135 to 417 s each on 16 vCPUs (AMD EPYC, Intel Xeon).", "a search for resting places and paths, by the learned potential PET-MAD-S 1.6 (75 atoms): 411 s on 8 vCPUs (AMD EPYC).", "r²SCAN+rVV10 climbing elastic band in our DFT code, with a search for lower electronic states at its top (75 atoms): 1,023 s on 16 vCPUs (AMD EPYC).", "single points in our DFT code, with searches for lower electronic states, by r²SCAN+rVV10, rev-vdW-DF2, RPBE, 4 runs (1 to 75 atoms): 274 to 436 s each on 16 vCPUs (AMD EPYC).", "HSE06+rVV10 single point in our DFT code, started from r²SCAN+rVV10's, with searches for lower electronic states, 4 runs (1 to 75 atoms): 35 to 47 s each on one H200.", "single points in our DFT code, with searches for lower electronic states, by r²SCAN+rVV10 (74 atoms): 177 s on 16 vCPUs (AMD EPYC).", "r²SCAN+rVV10 relaxation of the solid metal in our DFT code (1 atoms): 18 s on 8 vCPUs (AMD EPYC)."]}